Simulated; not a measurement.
{"formula": "Ca2Fe7O11", "space_group": "C2/m", "property": "surface energy and band edges", "of": {"face": "(1 1 0)", "terminations": ["O (out of FeO2), with Fe at 0.40 Å beneath it as cut", "O, with FeO (out of FeO2) at 0.20 Å and O at 0.44 Å beneath it as cut"]}, "method": {"name": "r²SCAN on a slab, with HSE06 for the band edges that are marked so", "program": "dft", "known_error": "Magnets with a gap are untested, and on ten faces of other crystals ionisation energies were on average 0.8 eV too low in r²SCAN and 0.4 eV off in HSE06, and up to 1.7 and 1.1 too low."}, "notes": ["The slab was started in the crystal's magnetic order, and no other was tried at the face.", "The moments are sizes, for each element's outermost atoms, however deep those lie. Each is within a sphere whose radius is about 0.4 of its atom's shortest bond, so a change in that bond at the face changes the value by that alone.", "The cut isn't flat, but goes round some atoms.", "The cut breaks 19.6 Fe–O (2.05 to 2.18 Å) and 8.4 Ca–O (2.32 to 2.38 Å) bonds per nm², for the two new faces together.", "The slab's two sides differ, so its energy and stress are their means, and any pair of numbers is in the order of the terminations.", "The slab's atoms weren't shaken in DFT, so any distortion that orders the orbitals at the face may have been missed. In our tests with a U on six faces whose ions have a choice of orbitals, shaking lowered two surface energies, by 12 and 23%.", "The slab is bare and stoichiometric. A learned potential (PET-OMat) chose its cut and starting positions, from which r²SCAN relaxed it, with its middle held. A reconstruction may have been missed.", "The remaining notes are on the crystal's structure and ground state.", "r²SCAN can choose the wrong magnetic order, or give one to a crystal that really has none.", "r²SCAN puts the magnetic metals Cr, Fe and Co too low in energy beside many of their compounds, so this crystal's energy above the hull may be too high."], "caution": "Some of these results are doubtful; see the notes after them.", "values": {"mean_surface_energy_J_per_m2": 1.21, "ionisation_energy_eV": [3.74, 4.66], "electron_affinity_eV": [3.43, 4.35], "ionisation_energy_hse06_eV": [4.4, 4.91], "electron_affinity_hse06_eV": [3.35, 3.86], "mean_tensile_surface_stress_averaged_over_directions_N_per_m": 1.2, "outer_atoms_move_out_from_slab_middle_A": [{"O": -0.2}, {"O": -0.15}], "moment_within_spheres_of_topmost_atoms_μB": [{"Fe": 3.35}, {"Fe": 3.27}], "their_moment_within_spheres_in_the_crystal_μB": [{"Fe": 3.52}, {"Fe": 3.5}]}, "structure": {"cell": {"a": 9.741, "b": 3.08, "c": 14.153, "beta": 99.66}, "sites": [["Ca", "4i", 0.4305, 0, 0.7769], ["Fe", "2a", 0, 0, 0], ["Fe", "4i", 0.1215, 0, 0.4461], ["Fe", "4i", 0.283, 0, 0.0999], ["Fe", "4i", 0.3512, 0, 0.3544], ["O", "2d", 0, 0.5, 0.5], ["O", "4i", 0.0101, 0, 0.6699], ["O", "4i", 0.0689, 0, 0.88], ["O", "4i", 0.2453, 0, 0.5828], ["O", "4i", 0.2483, 0, 0.2276], ["O", "4i", 0.3462, 0, 0.9532]], "relaxed_in": "r²SCAN", "starting_structure": "a calculated one from the Materials Project", "slab": {"atoms": 120, "thickness_A": 17.6, "surface_cell": {"a": 5.11, "b": 14.26, "gamma": 78.5}}}, "ground_state": {"method": "r²SCAN", "program": "dft", "energy_above_hull_meV_per_atom": 30, "magnetic_order": "antiferromagnetic"}, "notes_on_the_results": {"notes": ["HSE06 was run on a mesh that is coarse for a slab with no gap, so its band edges are less sure.", "In r²SCAN+U (U = 2.5 eV on Fe) the crystal has a gap of 0.42 eV. Here it's relaxed and cut without the U, which our slabs keep only for closed shells, or for magnets with a clear gap. The slab's d or f electrons may still have settled in other orbitals than the crystal's, which isn't checked directly.", "Another cut of this face gives 1.24 J/m², as the mean of its two sides.", "The remaining notes are on the crystal's structure and ground state.", "In its magnetic order, a distortion shifts atoms by up to 0.02 Å, which is averaged out in the structure that is given.", "Without a U, the gap in r²SCAN of a compound with moments on an open d shell can be several times too narrow."]}, "run_times": {"this_property": ["The learned potential PET-OMat, first guess at the structure, which DFT may not use (40 atoms): 13 s on 4 vCPUs (AMD EPYC).", "The learned potential PET-OMat, screening and relaxations of candidate slabs, 6 runs: from 11 s (at most 96 atoms) to 12 min (at most 200 atoms, 12 faces) on 16 vCPUs (AMD EPYC), summing to 22 min.", "r²SCAN single point, 28 runs (spin-polarised): from 24 s (40 atoms, 12 k-points, cell with vacuum) to 23 min (120 atoms, 44 k-points, cell with vacuum) on 16 vCPUs (AMD EPYC), summing to 2.2 h.", "r²SCAN single point, 5 runs (24 k-points, spin-polarised, cell with vacuum): from 11 min (160 atoms) to 32 min (240 atoms) on 32 vCPUs, summing to 1.8 h.", "r²SCAN relaxation in a fixed cell, 13 runs (spin-polarised, cell with vacuum): from 63 s (40 atoms, 20 k-points, 6 steps) to 32 min (160 atoms, 6 k-points, 16 steps) on 16 vCPUs (AMD EPYC), summing to 1.9 h.", "r²SCAN relaxation in a fixed cell, 4 runs (spin-polarised, cell with vacuum): from 14 min (160 atoms, 12 k-points, 7 steps) to 46 min (240 atoms, 12 k-points, 10 steps) on 32 vCPUs, summing to 1.8 h.", "r²SCAN single point with band energies (240 atoms, 24 k-points, bands at 14 k-points, spin-polarised, cell with vacuum): 32 min on 32 vCPUs (AMD EPYC).", "r²SCAN single point with band energies, 7 runs (spin-polarised): from 17 s (40 atoms, 50 k-points, bands at 1 k-point) to 21 min (120 atoms, 44 k-points, bands at 22 k-points, cell with vacuum) on 16 vCPUs (AMD EPYC), summing to 50 min.", "HSE06 single point with band energies (40 atoms, 24 k-points, bands at 4 k-points, spin-polarised): 80 s on 32 vCPUs (AMD EPYC).", "HSE06 single point, 5 runs (spin-polarised, cell with vacuum): from 3.4 min (40 atoms, 12 k-points) to 27 min (80 atoms, 8 k-points) on 16 vCPUs (AMD EPYC), summing to 71 min.", "Together these used 235 vCPU-hours.", "These runs were for 7 cuts of its faces together."]}}